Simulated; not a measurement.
{"material": "amorphous SiO₂/largely crystalline HfO₂ with an oxide layer of 50% Li and 50% Lu", "family": "dipole layers between amorphous silica and largely crystalline hafnia", "design": {"dopant": "Li", "codopant": "Lu", "share": 50}, "added_cations_1e14_per_cm2": {"Li": 3.63, "Lu": 3.63}, "method": "Learned potentials made this structure. NEP89 quenched the two films, and PET-MAD relaxed them, and then, with every mass set to 25 u, melted the middle of the stack at 5000 K, held it at 3200 K for 4.5 ps, cooled it to 1400 K in 9 ps and then to 100 K, and relaxed it. r²SCAN at 500 eV (PAW, Γ point, dipole correction) then relaxed it for up to 12 steps, towards 0.12 eV/Å. Atoms tagged 0 stayed where the potentials put them, and those tagged 2 moved as one body. The undoped stacks' and crystalline oxides' values were calculated beforehand in the DFT code, with the same PAW files. A threshold shift is the vacuum step of a blank, which is the same stack with a layer of HfO₂, less this stack's.", "check_against_measurements": "This method missed its check: for six elements, differences between mean shifts were 0.32 V off, where 0.25 was allowed and predicting no change gives 0.44. That supports a large change's direction, and not its size. The other quantities are unchecked. No measured shift was compared for Li. No measured shift was compared for Lu.", "limits": "There is no silicon channel, gate metal or fixed charge, and the layer was put at the interface by hand. The potentials have no explicit long-range electrostatics. PET-MAD's energies favour large dipoles more than r²SCAN's do, so it probably exaggerates differences between layers. The slab's free faces can set its gap. The melt's height is fixed by an assumed volume for each oxide, which the added thickness mostly repeats.", "note": "This is one small glass. Its step scatters from glass to glass by 0.6 to 1.2 V, depending on the layer, so only the mean of many is a prediction. A state's shares are as the DFT code divides it among the atoms, and another division would give other shares.", "zero_of_the_shifts": "The blank only adds HfO₂ to HfO₂, which should shift nothing, yet its vacuum step lies 0.26 ± 0.05 V from that of the stack with no layer, for an unknown cause. So the zero of these shifts is unsure by about that much, and those from the blank were mostly more negative than the measured ones.", "threshold_shift_of_all_cells_V": {"mean": -0.632, "standard_error": 0.084, "cells": 128, "mean_from_the_stack_with_no_layer": -0.367}, "r2SCAN": {"vacuum_step_hafnia_less_silica_eV": -0.666, "slab_gap_eV": 4.055, "highest_filled_state_shares": {"O": 0.87, "Si": 0.0, "Hf": 0.01, "Li": 0.01, "Lu": 0.11}, "lowest_empty_state_shares": {"O": 0.4, "Si": 0.0, "Hf": 0.6, "Li": 0.0, "Lu": 0.0}, "threshold_shift_V": -0.953, "largest_force_left_eV_per_angstrom": 0.088, "dopants": {"Li": {"effective_coordination_number": 2.83, "oxygen_bond_angstrom": 2.02, "share_of_its_oxygens_on_Si": 0.73, "share_of_its_oxygens_on_Hf": 0.18}, "Lu": {"effective_coordination_number": 4.62, "oxygen_bond_angstrom": 2.18, "share_of_its_oxygens_on_Si": 0.5, "share_of_its_oxygens_on_Hf": 0.56}}, "Si_O_Si_bridges": 43, "oxygens_on_one_Si": 10, "O_O_bonds": 0}, "structure_from_the_learned_potentials": {"cell_angstrom": [10.5, 10.5, 29.0], "elements": "O O O O O O Si Si O Si Si O Si Si O O O Si O O O O O Si O Si O O O O O O Si O O Si Si Si O Si O O O O Si O O O Si O O Si Si Si O Si O O O Si O Si O O O Si O O O Si O O O Hf O Hf O O Hf O O O O O Hf Hf O O O O O O Hf O Hf O O O O Hf O O O O O O Hf Hf Hf Hf O O Hf O O O Hf Hf O O O Hf O O O Hf Hf Hf O Hf O O O Hf Hf O O Hf O O O O O Hf Li Li O Lu Lu O Lu Li O O Lu O O Li O O", "tags": "0100101101011100000011111000011001011101100101010000111000100011111111112112211222121222121121121111222111121211222221222121222221211211121121111111111111111111", "positions_angstrom": [[6.141, 8.973, 7.733], [1.383, 5.415, 14.45], [9.391, 1.949, 9.493], [10.166, 5.298, 6.687], [0.725, 7.834, 10.449], [6.963, 2.756, 8.845], [8.326, 3.216, 9.627], [2.045, 1.903, 12.682], [1.742, 6.793, 5.915], [4.553, 8.55, 10.773], [8.683, 5.002, 7.293], [8.979, 0.358, 11.573], [8.016, 3.631, 12.845], [3.288, 9.534, 13.282], [5.403, 3.307, 6.887], [3.148, 7.397, 8.091], [1.824, 9.548, 8.416], [3.17, 6.574, 6.687], [3.683, 3.306, 8.865], [4.172, 9.455, 9.482], [6.113, 8.573, 11.288], [6.598, 3.997, 13.41], [8.64, 7.628, 11.291], [3.148, 3.617, 10.413], [4.202, 6.951, 10.569], [0.199, 6.823, 6.437], [8.494, 9.266, 7.009], [4.538, 7.1, 5.958], [6.724, 8.22, 5.437], [2.908, 2.29, 11.354], [1.868, 4.559, 10.484], [7.877, 6.436, 7.071], [0.592, 8.653, 9.003], [2.198, 2.986, 13.874], [10.077, 9.801, 9.486], [9.04, 0.412, 9.957], [10.194, 7.698, 11.771], [9.777, 9.338, 14.454], [7.638, 0.006, 9.247], [7.108, 7.31, 11.787], [1.652, 5.523, 17.756], [3.407, 5.007, 6.938], [8.854, 4.558, 8.866], [0.224, 6.259, 12.331], [5.357, 8.448, 6.376], [9.352, 4.473, 13.348], [4.016, 9.436, 6.718], [2.466, 8.356, 13.96], [8.147, 7.855, 6.227], [7.968, 3.675, 6.607], [6.979, 1.038, 6.9], [7.304, 10.127, 7.72], [1.829, 3.947, 15.158], [5.18, 5.643, 10.358], [10.051, 0.419, 14.134], [4.506, 4.257, 7.854], [0.11, 7.644, 7.839], [5.345, 5.358, 8.767], [9.652, 6.623, 14.897], [3.329, 9.028, 8.166], [9.567, 7.525, 5.459], [6.842, 2.643, 7.235], [8.2, 3.588, 11.189], [2.459, 0.46, 13.244], [3.424, 9.082, 11.739], [9.624, 1.213, 12.814], [4.452, 4.404, 11.074], [5.123, 10.474, 17.999], [6.625, 6.008, 10.952], [10.345, 5.661, 13.846], [10.338, 8.711, 13.002], [0.446, 2.0, 12.237], [10.385, 3.636, 23.561], [3.171, 9.477, 18.22], [8.708, 8.11, 17.813], [10.384, 10.326, 22.035], [5.134, 9.208, 21.748], [6.932, 5.341, 19.845], [5.128, 6.631, 19.513], [5.133, 6.486, 21.549], [5.134, 3.957, 21.739], [6.882, 3.637, 23.558], [0.144, 9.038, 15.817], [8.634, 9.212, 21.742], [5.194, 1.537, 19.401], [6.884, 5.075, 22.029], [10.386, 6.442, 23.5], [10.382, 1.193, 23.512], [8.629, 0.183, 17.794], [1.633, 9.207, 21.744], [10.451, 5.351, 19.828], [10.385, 7.904, 19.662], [1.633, 7.734, 23.132], [3.359, 0.169, 19.924], [3.438, 4.113, 18.12], [8.635, 3.962, 21.746], [3.441, 9.082, 16.322], [3.288, 4.072, 15.909], [8.762, 5.414, 17.897], [7.072, 9.347, 18.18], [5.142, 1.236, 21.551], [8.634, 6.489, 21.546], [3.381, 8.882, 23.563], [6.936, 0.111, 19.877], [3.54, 7.862, 19.372], [8.212, 9.096, 14.637], [6.961, 4.212, 18.04], [1.634, 2.488, 23.137], [8.714, 6.712, 19.405], [5.133, 7.736, 23.135], [1.536, 8.153, 17.88], [4.805, 9.792, 13.778], [10.386, 5.073, 22.029], [3.384, 6.44, 23.504], [1.638, 6.484, 21.546], [10.382, 8.884, 23.559], [3.384, 10.321, 22.034], [10.357, 9.365, 18.156], [6.883, 6.443, 23.503], [6.884, 8.885, 23.561], [8.635, 1.241, 21.551], [1.657, 1.589, 19.473], [1.636, 3.954, 21.742], [6.772, 7.841, 19.453], [3.385, 3.634, 23.56], [3.385, 5.072, 22.029], [8.633, 7.739, 23.131], [5.135, 2.489, 23.133], [3.386, 1.192, 23.504], [8.63, 1.541, 19.38], [1.63, 1.234, 21.554], [8.603, 2.883, 17.666], [6.826, 4.883, 16.099], [6.884, 10.327, 22.036], [10.425, 4.018, 17.936], [10.335, 2.646, 19.541], [0.464, 3.628, 15.961], [8.634, 2.488, 23.138], [5.18, 2.977, 17.715], [1.55, 0.206, 17.99], [6.888, 1.194, 23.511], [10.297, 0.089, 19.858], [3.518, 2.653, 19.641], [1.6, 6.683, 19.392], [0.287, 4.161, 11.316], [6.638, 9.23, 13.409], [6.927, 7.192, 13.362], [7.598, 7.025, 15.421], [5.536, 3.492, 15.198], [6.903, 2.646, 19.564], [1.788, 7.667, 15.736], [2.142, 6.364, 10.867], [5.065, 5.507, 17.939], [1.738, 2.986, 18.03], [5.226, 10.234, 15.759], [6.23, 1.582, 15.552], [3.323, 5.343, 19.885], [8.09, 1.614, 16.122], [8.421, 2.137, 13.331], [6.358, 8.571, 16.483]]}, "structure_after_r2SCAN": {"cell_angstrom": [10.5, 10.5, 29.0], "elements": "O O O O O O Si Si O Si Si O Si Si O O O Si O O O O O Si O Si O O O O O O Si O O Si Si Si O Si O O O O Si O O O Si O O Si Si Si O Si O O O Si O Si O O O Si O O O Si O O O Hf O Hf O O Hf O O O O O Hf Hf O O O O O O Hf O Hf O O O O Hf O O O O O O Hf Hf Hf Hf O O Hf O O O Hf Hf O O O Hf O O O Hf Hf Hf O Hf O O O Hf Hf O O Hf O O O O O Hf Li Li O Lu Lu O Lu Li O O Lu O O Li O O", "tags": "0100101101011100000011111000011001011101100101010000111000100011111111112112211222121222121121121111222111121211222221222121222221211211121121111111111111111111", "positions_angstrom": [[6.141, 8.973, 7.733], [1.456, 5.378, 14.217], [9.391, 1.949, 9.493], [10.166, 5.298, 6.687], [0.762, 7.849, 10.428], [6.963, 2.756, 8.845], [8.333, 3.211, 9.619], [2.086, 1.872, 12.66], [1.742, 6.793, 5.915], [4.562, 8.533, 10.76], [8.683, 5.002, 7.293], [8.987, 0.401, 11.572], [8.05, 3.682, 12.815], [3.319, 9.496, 13.246], [5.403, 3.307, 6.887], [3.148, 7.397, 8.091], [1.824, 9.548, 8.416], [3.17, 6.574, 6.687], [3.683, 3.306, 8.865], [4.172, 9.455, 9.482], [6.127, 8.581, 11.256], [6.619, 4.067, 13.314], [8.667, 7.712, 11.244], [3.192, 3.615, 10.431], [4.234, 6.932, 10.563], [0.199, 6.823, 6.437], [8.494, 9.266, 7.009], [4.538, 7.1, 5.958], [6.724, 8.22, 5.437], [2.974, 2.274, 11.355], [1.926, 4.568, 10.545], [7.877, 6.436, 7.071], [0.592, 8.653, 9.003], [2.274, 2.9, 13.9], [10.077, 9.801, 9.486], [9.042, 0.415, 9.955], [10.218, 7.751, 11.731], [9.865, 9.423, 14.376], [7.638, 0.006, 9.247], [7.148, 7.336, 11.745], [1.832, 6.007, 17.478], [3.407, 5.007, 6.938], [8.854, 4.558, 8.866], [0.211, 6.294, 12.254], [5.357, 8.448, 6.376], [9.375, 4.53, 13.309], [4.016, 9.436, 6.718], [2.581, 8.276, 13.951], [8.147, 7.855, 6.227], [7.968, 3.675, 6.607], [6.979, 1.038, 6.9], [7.304, 10.127, 7.72], [1.889, 4.006, 15.049], [5.22, 5.638, 10.36], [10.141, 0.502, 14.081], [4.506, 4.257, 7.854], [0.11, 7.644, 7.839], [5.345, 5.358, 8.767], [9.773, 6.687, 14.853], [3.329, 9.028, 8.166], [9.567, 7.525, 5.459], [6.842, 2.643, 7.235], [8.237, 3.601, 11.17], [2.461, 0.406, 13.196], [3.397, 9.025, 11.705], [9.666, 1.283, 12.775], [4.518, 4.383, 11.071], [5.22, 10.778, 17.836], [6.677, 6.027, 10.914], [10.398, 5.701, 13.779], [10.435, 8.774, 12.941], [0.496, 2.047, 12.184], [10.481, 3.989, 23.397], [3.255, 9.853, 18.074], [8.8, 8.455, 17.701], [10.48, 10.679, 21.872], [5.23, 9.561, 21.585], [7.023, 5.682, 19.692], [5.228, 6.987, 19.356], [5.229, 6.839, 21.386], [5.23, 4.309, 21.576], [6.978, 3.99, 23.395], [0.218, 9.148, 15.743], [8.73, 9.564, 21.579], [5.282, 1.856, 19.234], [6.98, 5.428, 21.866], [10.482, 6.795, 23.337], [10.478, 1.546, 23.349], [8.71, 0.517, 17.623], [1.729, 9.559, 21.58], [10.564, 5.69, 19.611], [10.465, 8.239, 19.536], [1.729, 8.087, 22.969], [3.454, 0.537, 19.767], [3.552, 4.461, 17.968], [8.731, 4.314, 21.583], [3.483, 9.399, 16.185], [3.335, 4.224, 15.8], [8.797, 5.778, 17.707], [7.157, 9.67, 18.028], [5.238, 1.588, 21.388], [8.73, 6.842, 21.383], [3.477, 9.235, 23.399], [7.028, 0.446, 19.715], [3.672, 8.226, 19.202], [8.297, 9.179, 14.521], [7.028, 4.526, 17.909], [1.73, 2.84, 22.974], [8.792, 7.06, 19.252], [5.229, 8.088, 22.972], [1.636, 8.559, 17.832], [4.859, 9.811, 13.648], [10.482, 5.426, 21.866], [3.48, 6.793, 23.341], [1.734, 6.836, 21.383], [10.478, 9.236, 23.396], [3.48, 10.673, 21.871], [10.439, 9.71, 18.031], [6.979, 6.796, 23.34], [6.98, 9.237, 23.398], [8.731, 1.594, 21.388], [1.739, 1.964, 19.328], [1.732, 4.307, 21.579], [6.871, 8.187, 19.327], [3.481, 3.987, 23.396], [3.481, 5.425, 21.866], [8.729, 8.092, 22.968], [5.231, 2.842, 22.97], [3.482, 1.545, 23.34], [8.698, 1.863, 19.227], [1.726, 1.587, 21.391], [8.669, 3.214, 17.526], [6.892, 5.077, 15.945], [6.98, 10.68, 21.873], [10.434, 4.335, 17.8], [10.38, 2.984, 19.4], [0.53, 3.771, 15.892], [8.73, 2.841, 22.974], [5.277, 3.287, 17.546], [1.636, 0.611, 17.829], [6.984, 1.547, 23.348], [10.384, 0.438, 19.707], [3.633, 3.001, 19.471], [1.703, 7.032, 19.236], [0.297, 4.235, 11.312], [6.703, 9.281, 13.283], [7.007, 7.227, 13.322], [7.708, 7.16, 15.391], [5.565, 3.65, 15.122], [6.978, 2.983, 19.421], [1.876, 7.774, 15.799], [2.161, 6.367, 11.015], [5.169, 5.846, 17.781], [1.79, 3.477, 18.018], [5.306, 10.392, 15.591], [6.299, 1.748, 15.422], [3.41, 5.699, 19.716], [8.188, 1.85, 15.963], [8.478, 2.205, 13.336], [6.429, 8.768, 16.395]]}, "run_times": ["melt and quench of 2 cells with the learned potential PET-MAD, 64 runs (160 atoms): 1,886 to 5,383 s each on 4 vCPUs (AMD EPYC, Intel Xeon).", "r²SCAN relaxation, 128 runs (160 atoms): 102 to 1,441 s each on 16 vCPUs (AMD EPYC, Intel Xeon).", "HSE06 single point, 4 runs (160 atoms): 375 to 519 s each on 16 vCPUs (AMD EPYC)."]}